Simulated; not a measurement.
{"formula": "La2PtSn4", "space_group": "Amm2", "property": "electric field gradients and quadrupole couplings", "method": {"name": "r²SCAN", "program": "dft", "known_error": "These runs use's own PAW data, which differ from the ground state's."}, "notes": ["The gradients are for atoms at rest. Vzz is the tensor's principal value of largest size. A coupling is the size of eQVzz/h, for the isotope's tabulated quadrupole moment Q (Stone, IAEA, INDC(NDS)-0833, 2021). A site's number counts its element's sites in the structure's order.", "Spin–orbit coupling is left out, which can move the gradients at and beside Pt and Sn. In our tests it moved some heavy elements' by next to nothing, and Bi's in Bi₂Se₃ by over half.", "We haven't compared a gradient at Pt with measurement, so the known error doesn't cover it."], "caution": "Some of these results are doubtful; see the notes after them.", "values": {"sites": {"La1": {"Vzz_1e21_V_per_m2": -3.42, "asymmetry": 0.49, "isotope": "139La", "quadrupole_coupling_size_MHz": 17.0, "highest_NQR_line_MHz": 3.56}, "La2": {"Vzz_1e21_V_per_m2": 3.56, "asymmetry": 0.78, "isotope": "139La", "quadrupole_coupling_size_MHz": 17.7, "highest_NQR_line_MHz": 3.56}, "Pt": {"Vzz_1e21_V_per_m2": -3.33, "asymmetry": 0.36, "Vzz_axis": "along a"}, "Sn1": {"Vzz_1e21_V_per_m2": 22.9, "asymmetry": 0.92}, "Sn2": {"Vzz_1e21_V_per_m2": -6.8, "asymmetry": 0.82}, "Sn3": {"Vzz_1e21_V_per_m2": -16.8, "asymmetry": 0.25}, "Sn4": {"Vzz_1e21_V_per_m2": 24.1, "asymmetry": 0.82}}}, "structure": {"cell": {"a": 4.553, "b": 4.551, "c": 18.544}, "sites": [["La", "2a", 0, 0, 0], ["La", "2b", 0.5, 0, 0.2153], ["Pt", "2a", 0, 0, 0.7903], ["Sn", "2a", 0, 0, 0.3683], ["Sn", "2a", 0, 0, 0.6496], ["Sn", "2b", 0.5, 0, 0.5535], ["Sn", "2b", 0.5, 0, 0.8675]], "relaxed_in": "r²SCAN", "starting_structure": "a guess, made by putting other elements into a structure that a learned potential had relaxed, and scaling its cell"}, "ground_state": {"method": "r²SCAN", "program": "dft", "energy_above_hull_meV_per_atom": 18, "magnetic_order": "none"}, "notes_on_the_results": {"notes": ["By Löwdin's projections in the DFT code, Pt's d orbitals hold 9.06 electrons, and dxy + dx²−y² − (dxz + dyz)/2 − dz² is +0.02, with z along the axis of Vzz. These counts move charge from anions to cations, so they compare only between sites with like neighbours, and to about 0.03 electron. A positive imbalance makes Vzz more positive, but uneven p orbitals, which aren't counted, often outweigh it.", "The gradient at Pt is what is left of large parts that cancel.", "At La1, La2, Sn1, Sn2, Sn3 and Sn4, a coarser mesh of k-points may change the gradient by up to a quarter, or by 0.04 × 10²¹ V/m² where it is small.", "Where the asymmetry is near 1, Vzz's sign and axis say little.", "The remaining notes are on the crystal's structure and ground state.", "The crystal lies 18 meV per atom above another structure of this formula, one built by analogy in space group Pnma."]}, "run_times": {"this_property": ["r²SCAN single point with electric field gradients (7 atoms, 1,944 k-points): 4.3 min on 4 vCPUs (Intel Xeon).", "r²SCAN single point with electric field gradients on a coarser k-mesh as a check (7 atoms, 1,050 k-points): 3.0 min on 4 vCPUs (Intel Xeon).", "r²SCAN single point (7 atoms, 540 k-points): 53 s on 4 vCPUs (AMD EPYC).", "Together these used 33 vCPU-minutes."]}}